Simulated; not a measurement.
{"formula": "Sn5W8O22", "space_group": "P6_3/m", "property": "refractive index and optical absorption", "method": {"name": "r²SCAN+U by independent particles, moved to HSE06's gap, without excitons, local fields, phonons or spin–orbit coupling", "program": "dft", "known_error": "In our tests on 54 crystals with direct gaps over 1.2 eV, it missed the refractive index measured below the gap by 3% on average, while Abbe numbers were about a quarter too high, and absorption near the edge was often only half the measured."}, "notes": ["If p, d or f levels of W form a band edge, spin–orbit coupling mixes them, which can brighten a weak or forbidden transition, though not one that parity forbids.", "The onsets share the error of HSE06's gap. In our tests on 25 oxides of early transition metals to which it gave 2 to 4 eV, HSE06 missed the measured gap, mostly an edge of absorption, by 0.4 eV on average, and was usually too wide.", "The remaining notes are on the crystal's structure and ground state.", "A U works against bonds between atoms of Mo or W, and favours moments in their place. There are such bonds in this crystal, whose energy above the hull may therefore be much too high, unless the competing phases have them too.", "In our tests on oxides, the gap in r²SCAN with a U missed measured ones by 0.5 eV on average, and was about as often too wide as too narrow."], "caution": "Some of these results are doubtful; see the notes after them.", "values": {"refractive_index_at_long_wavelengths": 2.63, "electronic_permittivity": 6.9, "refractive_index_at_589_nm": 2.91, "refractive_index_at_589_nm_by_polarisation": {"across c": 2.91, "along c": 2.93}, "birefringence_at_long_wavelengths": 0.019, "birefringence_at_589_nm": 0.023, "abbe_number": null, "onset_of_direct_absorption_at_1_per_μm_eV": 2.47, "onset_above_band_gap_eV": 0.12, "onset_of_direct_absorption_at_10_per_μm_eV": 2.58, "direct_absorption_at_589_nm_per_μm": 0, "efficiency_of_an_ideal_solar_cell_0.5_μm_thick_by_direct_absorption_percent": 13.0}, "structure": {"cell": {"a": 7.739, "c": 18.633}, "sites": [["Sn", "4f", "1/3", "2/3", 0.0682], ["Sn", "6h", 0.1156, 0.3107, 0.25], ["W", "4f", "1/3", "2/3", 0.6701], ["W", "12i", 0.056, 0.2226, 0.56], ["O", "2a", 0, 0, 0.25], ["O", "6h", 0.4662, 0.1658, 0.25], ["O", "12i", 0.0566, 0.2338, 0.1226], ["O", "12i", 0.1221, 0.4645, 0.6245], ["O", "12i", 0.134, 0.72, 0.003]], "relaxed_in": "r²SCAN+U (U = 3 eV on W)", "starting_structure": "a calculated one from the Open Quantum Materials Database"}, "ground_state": {"method": "r²SCAN+U", "program": "dft", "energy_above_hull_meV_per_atom": 27, "magnetic_order": "none"}, "notes_on_the_results": {"notes": ["Every transition is moved up by 0.57 eV, which makes the least direct gap 2.38 eV, as in HSE06. The band gap in HSE06 is 2.35 eV, and without phonons nothing is absorbed between the two.", "The transition across r²SCAN+U's least direct gap, at M, is weak: its Kane energy 2|p|²/m is 0.05 eV, as a mean over polarisations (0.00 across c and 0.16 along c). The first transition at that point whose mean Kane energy is 1 eV or more lies 0.57 eV higher.", "The polarisations' onsets lie close together: their spread, from where one reaches 1 per μm to where all do, is 0.07 eV.", "Up to 9 eV, the mean ε₂, smoothed by 0.1 eV, has peaks of 6.6 at 3.6 eV, 6.2 at 4.7 eV and 8.7 at 6.3 eV.", "The mean index rises by 0.5457 from 656 to 486 nm, for an Abbe number of 3.5, which doesn't count, since the crystal absorbs at or near those wavelengths.", "Sunlight (AM1.5G) offers 8.2 mA/cm² above the band gap of 2.35 eV, of which a film 500 nm thick on a mirror, with no reflection at its front, absorbs 6.9. With only the radiative loss of a perfect absorber with that gap, a film's efficiency would be 13.0%.", "Spin–orbit coupling, which is left out, narrows the band gap by 0.07 eV, and may move the onsets by as much."]}, "run_times": {"this_property": ["HSE06 single point with band energies (70 atoms, 9 k-points, bands at 1 k-point): 40 s on 32 vCPUs (AMD EPYC).", "r²SCAN+U single point with independent-particle optics (70 atoms, 50 k-points, 600 bands, k·p interpolation between the k-points): 2.6 min on 16 vCPUs (AMD EPYC).", "r²SCAN+U single point with independent-particle optics (70 atoms, 50 k-points, 1 k-point for the optics, 178 empty bands): 78 s on 16 vCPUs (AMD EPYC).", "Together these used 84 vCPU-minutes."]}}